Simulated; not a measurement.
{"formula": "Ni2Mn3Nb(PO4)6", "space_group": "P1", "property": "band gap", "method": {"name": "HSE06, without phonons or spin–orbit coupling", "program": "dft", "known_error": "In our tests on 44 magnetic insulators of 3d metals, HSE06 missed the measured gap, mostly an edge of absorption, by 0.7 eV on average, and was usually too wide."}, "notes": ["Excitations within a partly filled d shell can absorb light far below this gap.", "Coordinates of k are in the reciprocal axes of the conventional cell.", "The remaining notes are on the crystal's structure and ground state.", "r²SCAN+U can choose the wrong magnetic order, or give one to a crystal that really has none.", "With a U, an order of the d orbitals can distort a crystal far more than it really does."], "caution": "The crystal's structure or ground state is in some doubt; see the notes after the results.", "values": {"band_gap_eV": 2.67, "gap_type": "direct", "valence_top_at": "zone-boundary point k = (0.5, 0, −0.5)", "conduction_bottom_at": "zone-boundary point k = (0.5, 0, −0.5)", "least_direct_gap_eV": 2.67, "sizes_of_the_largest_moments_within_atomic_spheres_μB": {"Mn": 3.3, "Ni": 1.77}}, "structure": {"cell": {"a": 8.346, "b": 8.441, "c": 8.536, "alpha": 60.49, "beta": 89.76, "gamma": 61.14}, "sites": [["Ni", "1a", 0, 0, 0], ["Ni", "1a", 0.4912, 0.022, 0.4825], ["Mn", "1a", 0.3554, 0.734, 0.629], ["Mn", "1a", 0.6333, 0.3086, 0.3411], ["Mn", "1a", 0.8414, 0.7401, 0.1203], ["Nb", "1a", 0.1354, 0.3088, 0.8394], ["P", "1a", 0.029, 0.2387, 0.2344], ["P", "1a", 0.2518, 0.5273, 0.4343], ["P", "1a", 0.4405, 0.816, 0.9334], ["P", "1a", 0.5517, 0.2207, 0.0354], ["P", "1a", 0.7377, 0.5327, 0.5174], ["P", "1a", 0.9483, 0.8222, 0.7325], ["O", "1a", 0.0134, 0.5812, 0.8103], ["O", "1a", 0.0499, 0.1935, 0.0725], ["O", "1a", 0.0994, 0.6997, 0.2425], ["O", "1a", 0.105, 0.8477, 0.6608], ["O", "1a", 0.1793, 0.4128, 0.5968], ["O", "1a", 0.2264, 0.0832, 0.3806], ["O", "1a", 0.2337, 0.0015, 0.9107], ["O", "1a", 0.3186, 0.636, 0.4871], ["O", "1a", 0.3821, 0.2065, 0.9809], ["O", "1a", 0.4132, 0.3321, 0.4332], ["O", "1a", 0.4254, 0.855, 0.7334], ["O", "1a", 0.4702, 0.6055, 0.0872], ["O", "1a", 0.5246, 0.4292, 0.8815], ["O", "1a", 0.5513, 0.1868, 0.2305], ["O", "1a", 0.5751, 0.7166, 0.531], ["O", "1a", 0.5848, 0.8634, 0.9629], ["O", "1a", 0.6815, 0.4025, 0.4867], ["O", "1a", 0.7467, 0.0309, 0.0588], ["O", "1a", 0.7532, 0.9655, 0.5867], ["O", "1a", 0.8161, 0.6388, 0.3697], ["O", "1a", 0.8749, 0.1999, 0.3014], ["O", "1a", 0.8941, 0.3624, 0.7175], ["O", "1a", 0.9372, 0.8538, 0.8964], ["O", "1a", 0.9683, 0.4725, 0.1485]], "relaxed_in": "r²SCAN+U (U = 2.4 eV on Ni and 1.7 eV on Mn)", "starting_structure": "a calculated one from the Materials Project"}, "ground_state": {"method": "r²SCAN+U", "program": "dft", "energy_above_hull_meV_per_atom": 56, "band_gap_eV": 1.08, "magnetic_order": "ferrimagnetic", "kind_of_order_is_decided_in_this_method": false}, "notes_on_the_results": {"notes": ["Both edges belong to the majority spin.", "The remaining notes are on the crystal's structure and ground state.", "The crystal's relaxation began in space group R3 with 36 atoms in the primitive cell, and didn't keep that symmetry.", "The magnetic order is undecided, since the lowest states are too close to rank with confidence."]}, "run_times": {"this_property": ["HSE06 single point with band energies (36 atoms, 3×3×3 k-mesh, bands at 8 k-points, spin-polarised): 2.2 min on 32 vCPUs (AMD EPYC)."]}}